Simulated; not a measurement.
{"formula": "SbNS2Cl6", "space_group": "Immm", "property": "band gap under pressure", "method": {"name": "r²SCAN+rVV10, from cells of slightly less and more volume with the shape and atoms relaxed, at 0 K", "program": "dft", "known_error": "In our tests of r²SCAN on nine mostly stiff crystals without moments, the gap's dE/d ln V was on average 1.0 eV from the measured one and its dE/dP 7 meV per GPa, though a soft crystal's error per GPa can be many times that."}, "notes": ["Its molecules, chains or layers are only weakly bound to one another, so the modulus, and any slope per GPa, is rough.", "The slopes leave out spin–orbit coupling, which can change them."], "caution": "Some of these results are doubtful; see the notes after them.", "structure": {"cell": {"a": 6.994, "b": 7.884, "c": 9.14}, "sites": [["Sb", "2a", 0, 0, 0], ["N", "2c", 0.5, 0.5, 0], ["S", "4h", 0, 0.1894, 0.5], ["Cl", "4g", 0, 0.3014, 0], ["Cl", "8m", 0.2452, 0, 0.1834]], "relaxed_in": "r²SCAN+rVV10", "starting_structure": "a measured one from the Crystallography Open Database"}, "values": {"gap_slope_with_pressure_meV_per_GPa": -169, "gap_slope_with_log_volume_eV": 2.54, "least_direct_gap_slope_with_log_volume_eV": 2.54, "hydrostatic_bulk_modulus_GPa": 15.1}, "ground_state": {"method": "r²SCAN+rVV10", "program": "dft", "energy_above_hull_meV_per_atom": 72, "band_gap_eV": 1.81, "band_gap_with_spin_orbit_eV": 1.81, "magnetic_order": "none"}, "notes_on_the_results": {"notes": ["With 2% less and more volume (steps of 0.02 in ln V), and the shape and atoms relaxed, the pressure changes by +0.33 and −0.28 GPa, which is a bulk modulus of 15.1 GPa. Each 1% of volume changes a by 0.28%, b by 0.28% and c by 0.44%.", "The r²SCAN+rVV10 gap changes by −51 meV when squeezed and by +51 meV when stretched, so dE/d ln V is 2.54 eV and dE/dP is −168.7 meV per GPa.", "The gap stays direct, so the least direct gap has nearly the same slope.", "Its elastic constants didn't settle whether the structure is mechanically stable, and these results are for it with its symmetry kept.", "The remaining notes are on the crystal's structure and ground state.", "In our tests on crystals of molecules, so narrow a gap in r²SCAN+rVV10 was typically 25 to 40% narrower than HSE06's, which may itself be too narrow."]}, "run_times": {"this_property": ["r²SCAN+rVV10 relaxation in a fixed cell, 8 runs (10 atoms, 144 k-points): from 8 s (2 steps) to 64 s (4 steps) on 16 vCPUs (Intel Xeon), summing to 2.9 min.", "r²SCAN+rVV10 single point with band energies, 3 runs (10 atoms, 45 k-points): from 14 s (bands at 18 k-points) to 18 s (bands at 37 k-points) on 4 vCPUs (Intel Xeon), summing to 50 s.", "Together these used 50 vCPU-minutes."]}}